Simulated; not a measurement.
{"molecule": "AuMe", "what": "How methylgold ionises, takes up an electron and breaks into ions, in the gas", "formula": "CH3Au", "ligands": {"Me": "methyl"}, "about": "Each species is calculated as one molecule in vacuum, in its lowest form found. Molecules are chosen to fill series, and some have never been made.", "series": ["The ions of MMe, in the gas", "The ions of AuX, in the gas", "The ions of AuMeₙ, in the gas", "Ions by the loss of Me from MMe, in the gas", "Ions by the loss of X from AuX, in the gas", "Ions by the loss of Me from AuMeₙ, in the gas"], "method": {"program": "PySCF 2.15.1, with density fitting. Our own code converges most of its orbitals, by direct minimisation, moves the atoms, and does some of its sums in a faster order.", "structures": "Relaxed in ωB97X-D3(BJ) and def2-TZVP (def2-SVP on C and H past 12 atoms), with core potentials beyond Kr, and with diffuse s and p functions for an anion. Differences of its forces gave the harmonic vibrations. Hirshfeld's charges and spins rest on spherical, spin-restricted Hartree–Fock atoms in their ground configurations, with fractional fillings.", "search": "A neutral's shapes, conformers and spins were searched with the learned potential OrbMol-v2, and then with DFT. Each ion was relaxed in its likely spins, first in def2-SVP, from the neutral's structure, from forms that the potential proposed and, with up to 8 atoms, from stretched and bent ones. It's the lowest form that any start reached, even if its bonds changed. Other isomers weren't searched for, and may lie lower.", "energies": "Differences of single points on those structures, with all electrons and scalar relativity (X2C), in x2c-TZVPPall with diffuse s, p and d functions (on H, x2c-TZVPall with a diffuse s). Each electronic state is the lowest found in ωB97X-D3(BJ), and the other methods start from it. Open shells are unrestricted, and so is a singlet where that was found to lower it. The main method is ωB97M-V, whose VV10 term is added after convergence, and B2GP-PLYP is a double hybrid. Each species has the spin that is lowest in ωB97M-V, unless all three other functionals put another lower. PBE0, and r²SCAN more so, tend to spread a hole or an extra electron too widely, which makes such ions too stable. An anion counts only if it holds its electron, in ωB97M-V and at its own structure, since the energy of one that doesn't depends on the basis.", "CCSD(T)": "On BHandHLYP's determinant of the same state, in x2c-QZVPPall with diffuse s to f functions (on H, x2c-TZVPPall with diffuse s and p). The empty orbitals are cut to the natural ones with fillings over about 10⁻⁴, and MP2 adds the rest. The valence is correlated, with the outer core of groups 1 to 12 and the filled d shell of groups 13 and 14. It isn't extrapolated to a complete basis.", "shared_terms": "Every method's value includes the same spin–orbit shift, from two-component X2C with Boettger's screening, in a split-valence basis, with 30% exact and 70% non-collinear Slater exchange, whose spin part is scaled where a transition metal's spin would otherwise change. In tests that scaling itself lowered a state by up to 0.14 eV (2% of an ionisation energy), and which states had it isn't recorded. The shift can also miss much of a degenerate level's lowering, which matters most in small radicals of heavy metals. Adiabatic values and thresholds are for 0 K, with the same unscaled zero-point energies. Vertical ones have none. An affinity is positive where the anion lies below the neutral.", "neutrals_whose_search_was_refined_in_PBE0-D3(BJ)_in_dft": ["AuMe", "CH3"]}, "checks_against_measurements": ["On 24 measured vertical ionisation energies of transition metals' compounds (d⁰ and d¹⁰ halides and oxides, metallocenes and two carbonyls), ωB97M-V is off by a mean of 0.22 eV (2.3%), which passes the limit of 5% that was set beforehand, as do its trends. It had no case like this one, so this counts as unchecked.", "On 23 measured adiabatic ionisation energies of transition metals' compounds (small oxides, carbonyls, Cp compounds and three monofluorides), ωB97M-V is off by a mean of 0.22 eV (2.9%), which passes the limit of 5% that was set beforehand, as do its trends. It had no case like this one, so this counts as unchecked.", "On 36 measured adiabatic electron affinities of transition metals' compounds (mostly oxides and carbonyls, with only two halides), ωB97M-V is off by a mean of 0.20 eV (9.8%), which passes the limit of 12% that was set beforehand, as do its trends. It had no case like this one, so this counts as unchecked.", "On 14 measured vertical detachment energies (two thirds of them of metal halides' closed-shell anions), ωB97M-V is off by a mean of 0.13 eV (2.7%), but that is too few to judge. It gave no value for 1 more. Its mean signed error is -2.0%, and its largest is 0.22 eV. Its differences between related molecules are 17% off, and 5 of the 5 that are clearly not zero have the right sign. The other methods' mean errors are PBE0-D3(BJ) 11.1% on 14, r²SCAN-D4 15.0% on 14, B2GP-PLYP-D3(BJ) 5.4% on 14, CCSD(T) 1.2% on 14.", "On 16 measured thresholds of dissociative ionisation (of halomethanes, three hydrides and three carbonyls), ωB97M-V is off by a mean of 0.25 eV (2.1%), which passes the limit of 3% that was set beforehand, as do its trends. It had no case like this one, so this counts as unchecked.", "Vertical affinities and the other thresholds have no check of their own."], "check_of_the_search": "120 of these molecules, of up to 25 atoms, were drawn at random and calculated again from other starts, with twice the search. Of 63 main-group ones, 59 kept their ionisation energies and adiabatic affinity within 0.05 eV (about 0.5% of an ionisation energy), and in 1 a value changed by over 0.2 eV or only one search found the ion. Of 57 with a transition metal, 54 kept their ionisation energies and adiabatic affinity within 0.05 eV (about 0.5% of an ionisation energy), and in none a value changed by over 0.2 eV or only one search found the ion.", "check_in_a_second_code": "Psi4 1.11 repeated ωB97M-V's single points for 56 small molecules drawn at random, from its own first guess and with no search for the electronic state. Of 99 adiabatic ionisation energies and affinities, 88 agree within 0.02 eV (about 0.2% of an ionisation energy, or 1% of an affinity), and 9 differ by over 0.1 eV. In 8 of those Psi4's total energies are the higher, as they would be if it stopped in a higher state. The median difference is 0.3 meV. ", "doubts": ["Some of these results are doubtful; see the notes after them."], "ionisation": {"vertical_ionisation_energy": {"eV": {"ωB97M-V": 9.27, "PBE0-D3(BJ)": 9.4, "r²SCAN-D4": 9.54, "B2GP-PLYP-D3(BJ)": 9.54, "CCSD(T)": 9.56}, "agreement": "They agree on its sign, and span 0.29 eV (3% of ωB97M-V's).", "of_which_eV": {"spin–orbit": -0.04}}, "adiabatic_ionisation_energy": {"eV": {"ωB97M-V": 9.2, "PBE0-D3(BJ)": 9.33, "r²SCAN-D4": 9.47, "B2GP-PLYP-D3(BJ)": 9.47, "CCSD(T)": 9.48}, "agreement": "They agree on its sign, and span 0.28 eV (3% of ωB97M-V's).", "of_which_eV": {"zero-point": -0.02, "spin–orbit": -0.03}}, "the_ion's_relaxation_from_the_neutral's_structure_in_ωB97M-V_eV": -0.06, "the_orbital_that_is_emptied_in_ωB97M-V": {"percent_on": {"Au 6s": 45, "C 2p": 30, "Au 5d": 22}, "rms_radius_Å": 1.6, "without_that_electron_it_is_a": "doublet"}}, "attachment": {"vertical_electron_affinity": {"eV": {"ωB97M-V": 0.47, "PBE0-D3(BJ)": 0.54, "r²SCAN-D4": 0.59, "B2GP-PLYP-D3(BJ)": 0.47, "CCSD(T)": 0.51}, "agreement": "They agree on its sign, and span 0.12 eV (26% of ωB97M-V's).", "of_which_eV": {"spin–orbit": 0.03}}, "adiabatic_electron_affinity": {"eV": {"ωB97M-V": 0.57, "PBE0-D3(BJ)": 0.62, "r²SCAN-D4": 0.67, "B2GP-PLYP-D3(BJ)": 0.54, "CCSD(T)": 0.6}, "agreement": "They agree on its sign, and span 0.13 eV (23% of ωB97M-V's).", "of_which_eV": {"zero-point": 0.05, "spin–orbit": 0.01}}, "anion's_vertical_detachment_energy": {"eV": {"ωB97M-V": 0.63, "PBE0-D3(BJ)": 0.7, "r²SCAN-D4": 0.77, "B2GP-PLYP-D3(BJ)": 0.64, "CCSD(T)": 0.69}, "agreement": "They agree on its sign, and span 0.14 eV (22% of ωB97M-V's).", "of_which_eV": {"spin–orbit": 0.02}}, "the_ion's_relaxation_from_the_neutral's_structure_in_ωB97M-V_eV": -0.06, "the_extra_electron's_orbital_in_the_relaxed_anion_in_ωB97M-V": {"percent_on": {"Au 6s": 45, "C 2p": 21, "Au 5d": 7, "C 2s": 5, "beyond the free atoms' filled and partly filled shells": 22}, "rms_radius_Å": 2.6, "without_that_electron_it_is_a": "singlet"}}, "breaking": {"a_threshold_is": "The least energy that an electron has to bring, for two parts at rest in their lowest forms. An ion can appear later than that, since no barrier or rate of breaking is calculated, and attachment happens only at the molecule's resonances, which aren't calculated either. A negative threshold means that the step gives out energy. To break a bond into neutrals or an ion pair, an electron usually has to excite the molecule first, which can take several eV more than the energy given. Only the breaks that are listed were calculated, and another, such as one within a ligand or the loss of H2 or HX, may need less.", "breaks": [{"parts": [{"species": "Au", "name": "gold atom", "spins": {"Au": "doublet", "Au⁺": "singlet", "Au⁻": "singlet"}, "in_ωB97M-V_eV": {"adiabatic ionisation energy": 8.91, "adiabatic electron affinity": 1.87}}, {"species": "CH3", "name": "methyl radical", "spins": {"CH3": "doublet", "CH3⁺": "singlet", "CH3⁻": "singlet"}, "in_ωB97M-V_eV": {"adiabatic ionisation energy": 9.74, "adiabatic electron affinity": 0.05}}], "thresholds": [{"bond dissociation energy at 0 K": "AuMe → Au + CH3", "eV": {"ωB97M-V": 2.51, "PBE0-D3(BJ)": 2.57, "r²SCAN-D4": 2.71, "B2GP-PLYP-D3(BJ)": 2.63, "CCSD(T)": 2.67}, "agreement": "They agree on its sign, and span 0.20 eV (8% of ωB97M-V's).", "of_which_eV": {"zero-point": -0.16, "spin–orbit": 0.09}}, {"dissociative ionisation": "e⁻ + AuMe → Au⁺ + CH3 + 2 e⁻", "eV": {"ωB97M-V": 11.41, "PBE0-D3(BJ)": 11.85, "r²SCAN-D4": 12.3, "B2GP-PLYP-D3(BJ)": 11.87, "CCSD(T)": 11.83}, "agreement": "They agree on its sign, and span 0.89 eV (8% of ωB97M-V's).", "of_which_eV": {"zero-point": -0.16, "spin–orbit": 0.11}, "dissociation_energy_of_AuMe⁺_into_these_in_ωB97M-V_eV": 2.22}, {"dissociative ionisation": "e⁻ + AuMe → Au + CH3⁺ + 2 e⁻", "eV": {"ωB97M-V": 12.24, "PBE0-D3(BJ)": 12.56, "r²SCAN-D4": 12.86, "B2GP-PLYP-D3(BJ)": 12.41, "CCSD(T)": 12.48}, "agreement": "They agree on its sign, and span 0.62 eV (5% of ωB97M-V's).", "of_which_eV": {"zero-point": -0.12, "spin–orbit": 0.09}, "dissociation_energy_of_AuMe⁺_into_these_in_ωB97M-V_eV": 3.05}, {"dissociative attachment": "e⁻ + AuMe → Au⁻ + CH3", "eV": {"ωB97M-V": 0.64, "PBE0-D3(BJ)": 0.51, "r²SCAN-D4": 0.44, "B2GP-PLYP-D3(BJ)": 0.49, "CCSD(T)": 0.39}, "agreement": "They agree on its sign, and span 0.25 eV (39% of ωB97M-V's).", "of_which_eV": {"zero-point": -0.16, "spin–orbit": 0.06}, "dissociation_energy_of_AuMe⁻_into_these_in_ωB97M-V_eV": 1.2}, {"dissociative attachment": "e⁻ + AuMe → Au + CH3⁻", "eV": {"ωB97M-V": 2.46, "PBE0-D3(BJ)": 2.64, "r²SCAN-D4": 2.84, "B2GP-PLYP-D3(BJ)": 2.68, "CCSD(T)": 2.62}, "agreement": "They agree on its sign, and span 0.38 eV (15% of ωB97M-V's).", "of_which_eV": {"zero-point": -0.19, "spin–orbit": 0.09}, "dissociation_energy_of_AuMe⁻_into_these_in_ωB97M-V_eV": 3.02}, {"ion pair": "e⁻ + AuMe → Au⁻ + CH3⁺ + e⁻", "eV": {"ωB97M-V": 10.37, "PBE0-D3(BJ)": 10.51, "r²SCAN-D4": 10.59, "B2GP-PLYP-D3(BJ)": 10.27, "CCSD(T)": 10.2}, "agreement": "They agree on its sign, and span 0.39 eV (4% of ωB97M-V's).", "of_which_eV": {"zero-point": -0.12, "spin–orbit": 0.06}}]}], "notes": ["In ωB97M-V the lowest dissociative ionisation here is e⁻ + AuMe → Au⁺ + CH3 + 2 e⁻, at 11.41 eV. It's the lowest in the other methods too.", "In ωB97M-V the lowest dissociative attachment here is e⁻ + AuMe → Au⁻ + CH3, at 0.64 eV. It's the lowest in the other methods too."]}, "structures": [{"species": "AuMe", "spin": "singlet", "in_ωB97X-D3(BJ)": {"parts": [{"part": "Au", "count": 1, "Hirshfeld_charge_e": 0.12}, {"part": "Me", "count": 1, "distances_Å": {"Au–C": 2.017}, "Hirshfeld_charge_e": -0.12}], "zero_point_energy_eV": 0.977, "harmonic_wavenumbers_cm⁻¹": "568 803 804 1229 1461 1462 3078 3180 3180", "atoms_Å": "Au 0.000 0.000 0.000; C -0.579 1.176 -1.533; H -1.555 1.596 -1.291; H -0.636 0.561 -2.431; H 0.161 1.967 -1.654"}}, {"species": "AuMe⁺", "spin": "doublet", "⟨S²⟩_in_ωB97M-V": 0.76, "starts_relaxed": {"by the learned potential": 14, "by DFT": 3}, "in_ωB97X-D3(BJ)": {"parts": [{"part": "Au", "count": 1, "Hirshfeld_charge_e": 0.77, "Hirshfeld_spin": 0.67}, {"part": "Me", "count": 1, "distances_Å": {"Au–C": 2.069}, "Hirshfeld_charge_e": 0.23, "Hirshfeld_spin": 0.33}], "zero_point_energy_eV": 0.955, "harmonic_wavenumbers_cm⁻¹": "466 697 698 1221 1416 1416 3067 3210 3210", "atoms_Å": "Au 0.000 0.000 0.000; C -0.103 -0.681 1.951; H 0.905 -1.050 2.138; H -0.378 0.213 2.511; H -0.874 -1.450 1.905"}}, {"species": "AuMe⁻", "spin": "doublet", "⟨S²⟩_in_ωB97M-V": 0.76, "starts_relaxed": {"by the learned potential": 10, "by DFT": 3}, "in_ωB97X-D3(BJ)": {"parts": [{"part": "Au", "count": 1, "Hirshfeld_charge_e": -0.59, "Hirshfeld_spin": 0.8}, {"part": "Me", "count": 1, "distances_Å": {"Au–C": 2.113}, "Hirshfeld_charge_e": -0.41, "Hirshfeld_spin": 0.2}], "zero_point_energy_eV": 0.927, "harmonic_wavenumbers_cm⁻¹": "453 641 641 1123 1458 1458 3006 3086 3087", "atoms_Å": "Au 0.000 0.000 0.000; C -1.930 0.816 0.270; H -2.604 0.463 -0.520; H -1.887 1.911 0.233; H -2.337 0.511 1.242"}}], "notes_on_the_results": {"doubts": ["ωB97M-V is 0.41 eV from CCSD(T) for e⁻ + AuMe → Au⁺ + CH3 + 2 e⁻, so the main value is unsure."]}, "run_times": ["ωB97X-D3(BJ) relaxations of a neutral species, with its vibrations, and its single points in four functionals and with spin–orbit coupling, and its ions at that structure, its Hartree–Fock orbitals and its dipole in small fields, in PySCF, 3 runs (1 to 5 atoms): 35 to 164 s each on 4 vCPUs (AMD EPYC).", "CCSD(T) in a quadruple-zeta basis, in PySCF, 3 runs (5 atoms): 111 to 429 s each on 8 vCPUs (AMD EPYC, Intel Xeon).", "search over the ions' shapes, conformers and spins, with the learned potential OrbMol-v2, 2 runs (4 to 5 atoms): 14 to 24 s each on 4 vCPUs (AMD EPYC).", "ωB97X-D3(BJ) relaxations of a cation, with its vibrations, and its single points in four functionals and with spin–orbit coupling, in PySCF, 3 runs (1 to 5 atoms): 17 to 159 s each on 4 vCPUs (AMD EPYC, Intel Xeon).", "ωB97X-D3(BJ) relaxations of an anion, with its vibrations, and its single points in four functionals and with spin–orbit coupling, in PySCF, 3 runs (1 to 5 atoms): 29 to 195 s each on 4 vCPUs (AMD EPYC, Intel Xeon).", "CCSD(T) in a quadruple-zeta basis, in PySCF, 6 runs (1 to 4 atoms): 9 to 85 s each on 4 vCPUs (AMD EPYC)."]}